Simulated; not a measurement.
{"formula": "AuPuI6", "space_group": "P-1", "property": "orbital make-up of the electronic states", "method": {"name": "r²SCAN+rVV10, with Löwdin's projections of the states", "program": "our DFT code", "known_error": "In our tests on 61 crystals, our DFT code and VASP agreed within 0.05 eV on a centre and 1 point on a share nine times in ten, but another choice of orbitals often changes a share by 10 to 60% of itself, and typically moves a centre by 0.1 eV, or by 0.3 for an early metal's d and 0.7 for a metal's p."}, "notes": ["Our DFT code projects the states on free atoms' orbitals, made orthogonal by Löwdin's method, and our own script averages over energy, so counts and shares are approximate.", "A shell's centre is the mean energy of the middle 80% of its filled states, over all its element's atoms, and its marks are the means around their 10% and 90% points. Its count includes its share of the bonds, so a formally empty shell has one too.", "Energies are from the valence-band top, and states are counted down to −12 eV, or −17 for Pu 6d and I 5p. A shell may have gaps between its marks, so its centre is a mean and needn't be a level. Weight in a distant band can pull a mark far out, and the centre too.", "In reality the 5f states of Pu are much changed by spin–orbit coupling and by correlation, which are left out, so their figures are only a rough guide.", "The shares of the highest filled and the lowest empty state are means over any states that are degenerate with them. Those within 0.3 eV can differ, since a flatter band nearby can outweigh that state.", "The rest of the states lies in shells that aren't named, such as most elements' outer s, or in no orbital, as between the atoms. Most metals' empty p shells aren't projected on, so their neighbours' counts and shares take in part of that weight.", "The d shell of Pu is wide enough to take in part of the neighbours' states, so its weight in the filled states can be too high.", "These states are calculated without spin–orbit coupling, which would split Au 5d and I 5p, and could mix or swap the make-up of the band edges.", "The remaining notes are on the crystal's structure and ground state.", "A partly filled 5f shell has several states in r²SCAN, and a calculation can end in one that is up to 0.1 eV per atom above the lowest, with another gap and another ranking of the magnetic orders.", "r²SCAN puts the filled 5f levels of plutonium too high and the empty ones too low, so the real gap may be much wider than r²SCAN's, as it was by 1.5 to 2 eV in our tests of three dioxides.", "The ground state's band edges weren't searched for again with spin–orbit coupling, so its gap with that may be too wide. The ground state's two gaps alone don't show whether spin–orbit coupling has inverted the bands.", "With spin–orbit coupling a gap in r²SCAN+rVV10 is usually too narrow, unless the bands are inverted, so it needn't be nearer the real one than the gap without.", "r²SCAN+rVV10 can choose the wrong magnetic order, or give one to a crystal that really has none."], "caution": "The crystal's structure or ground state is in some doubt; see the notes after the results.", "structure": {"cell": {"a": 5.13, "b": 8.922, "c": 7.27, "alpha": 86.83, "beta": 71.71, "gamma": 76.91}, "sites": [["Au", "1a", 0, 0, 0], ["Pu", "1c", 0, 0.5, 0], ["I", "2i", 0.0165, 0.818, 0.7195], ["I", "2i", 0.3555, 0.5104, 0.2785], ["I", "2i", 0.3113, 0.1707, 0.7581]], "relaxed_in": "r²SCAN+rVV10", "starting_structure": "a calculated one from the Alexandria database"}, "values": {"filled_shells": {"Au 5d": {"electrons_per_atom": 9.3, "centre_eV": -4.53, "lower_mark_eV": -5.7, "upper_mark_eV": -2.7}, "Pu 6d": {"electrons_per_atom": 1.9, "centre_eV": null, "lower_mark_eV": null, "upper_mark_eV": -1.3}, "Pu 5f": {"electrons_per_atom": 5.4, "centre_eV": -0.66, "lower_mark_eV": -1.5, "upper_mark_eV": -0.1}, "I 5p": {"electrons_per_atom": 5.2, "centre_eV": -2.09, "lower_mark_eV": -4.2, "upper_mark_eV": -0.6}}, "shares_within_0.3_eV_of_the_valence_band_top_percent": {"Pu 5f": 65, "I 5p": 33, "Au 5d": 1, "the rest": 1}, "shares_within_0.3_eV_of_the_conduction_band_bottom_percent": {"I 5p": 60, "Pu 5f": 20, "Au 5d": 16, "Pu 6d": 1, "the rest": 3}, "shares_of_the_highest_filled_state_percent": {"Pu 5f": 71, "I 5p": 28, "the rest": 1}, "shares_of_the_lowest_empty_state_percent": {"I 5p": 69, "Au 5d": 21, "Pu 6d": 5, "the rest": 5}}, "ground_state": {"method": "r²SCAN+rVV10", "program": "our DFT code", "energy_above_hull_meV_per_atom": 35, "magnetic_order": "antiferromagnetic"}, "notes_on_the_results": {"notes": ["Part of Pu 6d lies far down, among the s bands, which pull its lower mark down to −12.3 eV, and can pull its centre too, which comes out at −4.33 eV, so neither is given as a value.", "The remaining notes are on the crystal's structure and ground state.", "The crystal's relaxation moved far from the starting structure.", "The ground state's moments on plutonium are the spins alone, without the orbital moments that spin–orbit coupling brings. The real moments on plutonium, and their order, may be quite different, or they may vanish."]}, "run_times": {"this_property": ["Our DFT code, r²SCAN+rVV10 single point with density of states (16 atoms, 54 k-points, 330-point k-mesh for the density of states, spin-polarised): 19 min on 16 vCPUs (Intel Xeon)."]}}